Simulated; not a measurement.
{"formula": "Li2CdSnS4", "space_group": "Pmn2_1", "property": "point defect", "of": {"defect": "interstitial H"}, "method": {"name": "HSE06 supercell at one k-point, with the atoms held where r²SCAN left them after a search in PBEsol, and corrected for its size", "program": "VASP 6.6.1, with our DFT code for the band gap and the permittivities, and pydefect 0.10.1 for the correction"}, "notes": ["Charges from +1 to −1 were calculated, in a supercell of 48 atoms whose images lie 9.6 Å apart. There, at one mean-value k-point, away from Γ, VASP relaxed eleven defect structures with PBEsol, and then, with r²SCAN, the best at each charge that the defect held. A relaxation stops, often at its first step in the second functional, once it is predicted to gain under 4 meV more in the first or 8 meV in the second, and that gain is counted. One that runs out of steps may have up to 50 meV left. The size correction (after Kumagai and Oba) uses a static permittivity of 6.5 to 8.2 by axis.", "Only its likeliest places were calculated, so a lower one may have been missed. Only the nearest neighbours are listed, so longer bonds may be left out.", "The remaining notes are on the crystal's structure and ground state.", "The gap in r²SCAN is typically 20 to 30% too narrow, by our tests."], "caution": "Some of these results are doubtful; see the notes after them.", "structure": {"cell": {"a": 8, "b": 6.988, "c": 6.536}, "sites": [["Li", "4b", 0.2482, 0.1684, 0], ["Cd", "2a", 0, 0.3419, 0.5], ["Sn", "2a", 0, 0.6698, 0.9977], ["S", "2a", 0, 0.3424, 0.1089], ["S", "2a", 0, 0.6847, 0.63], ["S", "4b", 0.2408, 0.8375, 0.1257]], "relaxed_in": "r²SCAN", "starting_structure": "a measured one from the Crystallography Open Database"}, "values": {"host_band_gap_eV": 3.07, "stable_charges": null, "transition_levels": [{"charges": "+1/-1", "above_valence_band_eV": null, "below_conduction_band_eV": null}]}, "ground_state": {"method": "r²SCAN", "program": "our DFT code", "energy_above_hull_meV_per_atom": 0, "magnetic_order": "none"}, "notes_on_the_results": {"notes": ["VASP then ran HSE06 on four of the defect's structures and on the perfect cell, with the atoms held. Those are the states that were stable in r²SCAN or might become so, and the hybrid hasn't tested any other charge. The valence-band top is the perfect cell's highest level, moved by r²SCAN's step from its k-point to the true top, and the gap of 3.1 eV is HSE06's by our DFT code. These values leave out spin–orbit coupling, which narrows the ground state's gap by 0.02 eV.", "As the Fermi level rises through the gap, the defect's charge seems to go from +1 to −1. (+1/−1) isn't settled: at a charge of 0, the study in r²SCAN, with self-interaction taken out, traps its electron, and the hybrid binds it less than that study does, and by under 0.6 eV if at all, on a structure from that study. Whatever that state's energy, the charges +1 and −1 cross 2.53 eV above the valence-band top and 0.54 eV below the conduction-band bottom, so the donor level is at least that deep. The charge of −1 may not be stable at all, since the state at a charge of 0 may lie lower.", "Counting from the valence-band top, the study from r²SCAN's energies, in the same gap, has (+1/0) at 2.17 eV; (0/−1) unsettled at 2.67 eV. That study's energy at a charge of 0 isn't plain r²SCAN's, whose self-interaction tends to spread a carrier. The trapped electron's energy is taken from its orbital, as calculated in the same structure without that carrier. Not all of that study's levels are settled.", "At a charge of +1, it has 1 S at 1.38 Å. At a charge of −1, it has 1 Sn at 1.76 Å.", "With self-interaction taken out, the study in r²SCAN traps an electron 0.90 eV from the conduction-band bottom, at a charge of 0. Methods can differ by half an eV or more on such a carrier, even on one structure.", "These further numbers aren't settled. A state at a charge of 0 isn't counted, since a carrier is bound less than in r²SCAN with its self-interaction taken out. If it is counted, then by HSE06's own states, at +1, 0 and −1, the metastable (+1/0) lies 0.33 eV below the conduction-band bottom.", "HSE06 often makes so wide a gap too narrow, by a few tenths of an eV or, in the widest, by over 2 eV, so levels may lie further from one edge or both than is given, and one just inside the true gap may be missed."], "on_the_method": {"known_error": "This sort of defect wasn't checked systematically, but donors' levels deeper than 0.1 eV were 0.3 eV from measured ones on average, and anion vacancies' 0.5 eV."}}, "run_times": {"this_property": ["Our DFT code, r²SCAN single point (16 atoms, 36 k-points): 12 s on 4 vCPUs (Intel Xeon 6975P-C).", "Our DFT code, HSE06 single point (16 atoms, 36 k-points): 82 s on 16 vCPUs (AMD EPYC).", "Our DFT code, r²SCAN single point with band energies (16 atoms, 54 k-points, bands at 4 k-points): 20 s on 4 vCPUs (AMD EPYC).", "Our DFT code, r²SCAN DFPT Γ-point phonons, permittivity and Born charges with their ground state (16 atoms, 48 k-points, further k-points of its own for the field's response): 93 s on 16 vCPUs (Intel Xeon).", "pydefect, finite-size charge corrections, 20 runs: 2 to 3 s each on 4 vCPUs (Intel Xeon), summing to 43 s.", "Its runs, timed or not, include those on the perfect crystal, and the semilocal search for the defect's structures."]}}